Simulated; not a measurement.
{"formula": "AlVO4", "space_group": "P6_3mc", "property": "electronic permittivity and Born charges", "method": {"name": "HSE06 perturbation theory, with the ions held, on the structure from r²SCAN", "program": "dft", "known_error": "In our tests of HSE06 on 19 crystals without moments, the electronic permittivity was typically 2% from the measured one, and at worst 35% too low."}, "notes": ["The indices and the reflectance, at normal incidence, hold well below the gap and above the vibrations, and the polarisability is by Clausius and Mossotti's relation. A single permittivity is a mean over directions, and the single index and the reflectance follow from the mean electronic permittivity. The principal indices are listed lowest first, and the birefringence is their spread.", "Tensors have x along a and y in the plane of a and b, and a Born tensor is that of the atom at its site's listed position, with a row for each direction of the field. An element's sites are numbered in the structure's order.", "The structure's stability wasn't tested in HSE06.", "The remaining notes are on the crystal's structure and ground state.", "In our tests on thirteen oxides of pentavalent V, the gap in r²SCAN was from 13% narrower than the measured one to 30% wider, and more often wider."], "caution": "The crystal's structure or ground state is in some doubt; see the notes after the results.", "structure": {"cell": {"a": 5.624, "c": 9.169}, "sites": [["Al", "2b", "1/3", "2/3", 0], ["V", "2b", "1/3", "2/3", 0.3754], ["O", "2b", "1/3", "2/3", 0.1903], ["O", "6c", 0.4977, 0.5023, 0.4369]], "relaxed_in": "r²SCAN", "starting_structure": "a calculated one from the Open Quantum Materials Database"}, "values": {"electronic_permittivity": 2.36, "refractive_index": 1.54, "principal_refractive_indices": [1.536, 1.536, 1.539], "birefringence": 0.003, "reflectance_below_the_gap": 0.045, "electronic_polarisability_Å3_per_formula_unit": 9.36, "electronic_permittivity_tensor": [[2.36, 0, 0], [0, 2.36, 0], [0, 0, 2.37]], "born_charges_e": [{"site": "Al", "mean": 3.83, "tensor": [[3.83, 0, 0], [0, 3.83, 0], [0, 0, 3.84]]}, {"site": "V", "mean": 3.95, "tensor": [[3.95, 0, 0], [0, 3.95, 0], [0, 0, 3.96]]}, {"site": "O1", "mean": -1.95, "tensor": [[-0.81, 0, 0], [0, -0.81, 0], [0, 0, -4.24]]}, {"site": "O2", "mean": -1.94, "tensor": [[-3.09, 1.32, -0.92], [1.32, -1.56, 0.53], [-0.93, 0.54, -1.19]]}]}, "ground_state": {"method": "r²SCAN", "program": "dft", "energy_above_hull_meV_per_atom": 39, "magnetic_order": "none"}, "notes_on_the_results": {"notes": ["The remaining notes are on the crystal's structure and ground state.", "The crystal lies 39 meV per atom above another structure of this formula, one from the Materials Project in space group P-1."]}, "run_times": {"this_property": ["HSE06 single point (12 atoms, 18 k-points): 10 s on 16 vCPUs (AMD EPYC).", "HSE06 DFPT permittivity and Born charges with their ground state (12 atoms, 18 k-points, further k-points of its own for the field's response): 27 s on 16 vCPUs (AMD EPYC).", "Together these used 9.9 vCPU-minutes."]}}